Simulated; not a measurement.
{"material": "amorphous SiO₂/largely crystalline HfO₂ with an oxide layer of 75% Al and 25% Ge", "family": "dipole layers between amorphous silica and largely crystalline hafnia", "design": {"dopant": "Ge", "codopant": "Al", "share": 75}, "added_cations_1e14_per_cm2": {"Al": 5.44, "Ge": 1.81}, "method": "Learned potentials made this structure. NEP89 quenched the two films, and PET-MAD relaxed them, and then, with every mass set to 25 u, melted the middle of the stack at 5000 K, held it at 3200 K for 4.5 ps, cooled it to 1400 K in 9 ps and then to 100 K, and relaxed it. r²SCAN at 500 eV (PAW, Γ point, dipole correction) then relaxed it for up to 12 steps, towards 0.12 eV/Å. Atoms tagged 0 stayed where the potentials put them, and those tagged 2 moved as one body. The undoped stacks' and crystalline oxides' values were calculated beforehand in the DFT code, with the same PAW files. A threshold shift is the vacuum step of a blank, which is the same stack with a layer of HfO₂, less this stack's.", "check_against_measurements": "This method missed its check: for six elements, differences between mean shifts were 0.32 V off, where 0.25 was allowed and predicting no change gives 0.44. That supports a large change's direction, and not its size. The other quantities are unchecked. Measured with Al alone, in other stacks: +40 mV for each 10¹⁴/cm² (Suarez-Segovia et al., IEEE Electron Device Letters), and +0.12 V for 0.56 nm of its oxide (Zheng et al., IEEE Transactions on Electron Devices, 2022). No measured shift was compared for Ge.", "limits": "There is no silicon channel, gate metal or fixed charge, and the layer was put at the interface by hand. The potentials have no explicit long-range electrostatics. PET-MAD's energies favour large dipoles more than r²SCAN's do, so it probably exaggerates differences between layers. The slab's free faces can set its gap. The melt's height is fixed by an assumed volume for each oxide, which the added thickness mostly repeats.", "note": "This is one small glass. Its step scatters from glass to glass by 0.6 to 1.2 V, depending on the layer, so only the mean of many is a prediction. A state's shares are as the DFT code divides it among the atoms, and another division would give other shares.", "zero_of_the_shifts": "The blank only adds HfO₂ to HfO₂, which should shift nothing, yet its vacuum step lies 0.26 ± 0.05 V from that of the stack with no layer, for an unknown cause. So the zero of these shifts is unsure by about that much, and those from the blank were mostly more negative than the measured ones.", "threshold_shift_of_all_cells_V": {"mean": 0.224, "standard_error": 0.083, "cells": 125, "mean_from_the_stack_with_no_layer": 0.476}, "r2SCAN": {"vacuum_step_hafnia_less_silica_eV": -0.863, "slab_gap_eV": 4.399, "highest_filled_state_shares": {"Si": 0.0, "O": 0.95, "Hf": 0.05, "Al": 0.0, "Ge": 0.0}, "lowest_empty_state_shares": {"Si": 0.05, "O": 0.52, "Hf": 0.37, "Al": 0.02, "Ge": 0.05}, "threshold_shift_V": -1.159, "largest_force_left_eV_per_angstrom": 0.098, "dopants": {"Al": {"effective_coordination_number": 4.38, "oxygen_bond_angstrom": 1.8, "share_of_its_oxygens_on_Si": 0.52, "share_of_its_oxygens_on_Hf": 0.52}, "Ge": {"effective_coordination_number": 3.76, "oxygen_bond_angstrom": 1.736, "share_of_its_oxygens_on_Si": 0.5, "share_of_its_oxygens_on_Hf": 0.25}}, "Si_O_Si_bridges": 38, "oxygens_on_one_Si": 20, "O_O_bonds": 0}, "structure_from_the_learned_potentials": {"cell_angstrom": [10.5, 10.5, 29.0], "elements": "Si O Si O Si O Si Si O O O Si O Si O O O Si O O O O Si O Si O O O O Si O O O O O O Si Si Si Si Si O O O O O Si O O O O O O O O O Si O O O Si Si O O O Si O Si O O Si Si O O Hf Hf O O Hf O Hf O O O O Hf Hf O Hf O Hf O O Hf O O O O O Hf O Hf O O O O Hf O O O O Hf O O Hf O O Hf Hf O O Hf O Hf Hf O Hf O O O Hf O O O Hf O O O O O O Hf Hf O O O O O O O Al Al O Ge O Al O O O Al O Al O Al Ge", "tags": "010100001111110111111101100110010010111010000111100000100001010011010010121221122121122112221112211121211111221211112211122212121221221222121222111111111111111111111", "positions_angstrom": [[3.743, 9.258, 7.559], [5.212, 3.719, 11.217], [0.996, 9.025, 6.718], [1.672, 5.628, 12.266], [5.669, 6.847, 7.726], [3.729, 0.395, 7.773], [1.188, 6.043, 6.399], [9.689, 3.949, 6.167], [8.781, 0.532, 10.93], [8.576, 9.638, 13.339], [0.863, 3.251, 12.613], [8.651, 0.514, 9.316], [1.245, 7.581, 10.509], [1.378, 4.127, 11.369], [6.398, 7.084, 9.151], [5.814, 9.354, 10.446], [5.109, 6.429, 11.536], [8.462, 6.793, 16.253], [0.333, 4.483, 10.169], [8.406, 9.448, 8.856], [9.036, 3.97, 13.545], [9.662, 1.446, 13.209], [3.985, 4.706, 6.52], [7.028, 1.208, 12.854], [0.664, 6.982, 11.893], [5.349, 4.508, 5.594], [6.988, 3.467, 7.428], [7.399, 5.156, 11.038], [0.415, 10.18, 14.969], [10.188, 5.199, 8.833], [9.614, 4.097, 7.794], [3.014, 9.501, 14.887], [8.946, 6.193, 9.117], [3.477, 3.138, 6.758], [3.776, 9.187, 12.2], [4.702, 2.614, 8.84], [10.184, 2.896, 13.746], [8.512, 0.578, 12.535], [4.16, 2.781, 10.43], [4.295, 1.884, 7.456], [5.951, 5.067, 11.83], [2.595, 9.152, 6.41], [4.532, 5.652, 7.77], [8.241, 4.316, 5.462], [0.747, 9.041, 8.329], [2.698, 3.554, 10.638], [2.978, 0.082, 11.716], [7.958, 7.808, 11.054], [2.162, 0.578, 13.042], [8.18, 1.117, 6.424], [0.695, 7.567, 6.051], [9.844, 1.242, 8.433], [0.072, 10.287, 6.23], [0.232, 5.026, 5.581], [1.882, 10.129, 10.588], [2.716, 5.594, 5.995], [6.854, 4.629, 6.276], [5.634, 1.477, 6.643], [7.288, 1.22, 8.834], [1.866, 8.369, 16.82], [9.772, 1.103, 6.782], [6.377, 1.533, 14.297], [5.046, 8.304, 7.223], [3.22, 8.6, 8.952], [9.443, 6.689, 17.589], [8.46, 6.304, 10.719], [6.85, 6.189, 6.786], [1.743, 8.84, 9.606], [0.929, 5.877, 8.009], [10.278, 2.436, 5.983], [1.932, 0.138, 14.593], [7.044, 1.832, 7.338], [1.609, 0.813, 18.368], [3.127, 3.154, 21.526], [6.788, 1.426, 17.167], [1.878, 6.646, 23.112], [5.981, 4.901, 23.536], [4.194, 9.904, 17.78], [0.539, 8.175, 18.169], [0.732, 4.897, 23.538], [1.879, 3.149, 23.112], [6.871, 2.208, 19.11], [8.376, 3.148, 21.526], [5.082, 2.681, 17.24], [3.897, 1.291, 11.11], [9.79, 8.396, 22.008], [7.128, 3.149, 23.112], [4.472, 8.515, 19.951], [0.209, 1.386, 17.032], [0.734, 8.397, 23.532], [4.541, 8.401, 22.008], [5.656, 10.15, 21.722], [4.329, 5.007, 19.791], [0.981, 4.773, 17.126], [5.871, 8.386, 13.259], [0.734, 1.399, 23.535], [8.375, 6.652, 21.525], [7.165, 4.724, 19.072], [7.136, 7.652, 16.589], [3.023, 10.379, 19.348], [3.175, 4.902, 23.484], [8.191, 6.398, 19.452], [0.404, 6.645, 21.722], [1.545, 6.169, 18.452], [2.644, 3.855, 17.071], [9.598, 4.921, 19.918], [8.493, 9.943, 19.326], [7.08, 8.066, 19.317], [0.406, 3.149, 21.722], [3.125, 10.148, 21.524], [3.388, 6.936, 14.051], [9.791, 4.897, 22.009], [8.67, 1.791, 17.369], [1.966, 8.552, 19.51], [6.927, 8.79, 14.901], [7.036, 2.746, 15.165], [8.426, 1.402, 23.483], [1.877, 10.147, 23.109], [3.606, 2.767, 15.675], [5.051, 8.584, 15.531], [9.602, 8.285, 19.856], [9.791, 1.399, 22.008], [5.983, 1.399, 23.537], [7.127, 6.65, 23.111], [5.163, 3.236, 19.208], [3.176, 8.399, 23.482], [3.29, 6.803, 19.353], [3.175, 1.401, 23.477], [2.216, 1.314, 15.705], [8.422, 4.9, 23.48], [4.541, 4.9, 22.009], [9.379, 1.28, 19.896], [8.426, 8.4, 23.484], [8.375, 10.15, 21.526], [8.748, 3.141, 19.281], [5.655, 3.149, 21.723], [3.126, 6.649, 21.525], [5.984, 8.402, 23.535], [4.291, 1.513, 19.842], [0.402, 10.148, 21.722], [6.792, 10.171, 18.142], [4.543, 1.399, 22.006], [7.129, 10.149, 23.113], [5.654, 6.651, 21.721], [9.011, 7.843, 15.083], [9.753, 6.246, 11.707], [6.312, 4.848, 13.391], [1.075, 5.606, 15.283], [9.867, 9.891, 17.795], [0.637, 8.035, 13.081], [4.137, 8.494, 13.953], [7.604, 4.317, 14.43], [0.008, 3.235, 18.019], [2.38, 5.588, 14.131], [8.141, 5.328, 15.752], [5.242, 8.172, 11.609], [0.126, 2.709, 15.313], [3.234, 4.089, 14.268], [4.37, 7.39, 17.764], [3.592, 8.675, 16.586], [6.842, 0.277, 15.336], [10.037, 8.907, 14.103], [4.795, 1.646, 14.432], [5.583, 8.69, 18.491], [7.155, 8.583, 9.704]]}, "structure_after_r2SCAN": {"cell_angstrom": [10.5, 10.5, 29.0], "elements": "Si O Si O Si O Si Si O O O Si O Si O O O Si O O O O Si O Si O O O O Si O O O O O O Si Si Si Si Si O O O O O Si O O O O O O O O O Si O O O Si Si O O O Si O Si O O Si Si O O Hf Hf O O Hf O Hf O O O O Hf Hf O Hf O Hf O O Hf O O O O O Hf O Hf O O O O Hf O O O O Hf O O Hf O O Hf Hf O O Hf O Hf Hf O Hf O O O Hf O O O Hf O O O O O O Hf Hf O O O O O O O Al Al O Ge O Al O O O Al O Al O Al Ge", "tags": "010100001111110111111101100110010010111010000111100000100001010011010010121221122121122112221112211121211111221211112211122212121221221222121222111111111111111111111", "positions_angstrom": [[3.743, 9.258, 7.559], [5.229, 3.788, 11.172], [0.996, 9.025, 6.718], [1.696, 5.712, 12.169], [5.669, 6.847, 7.726], [3.729, 0.395, 7.773], [1.188, 6.043, 6.399], [9.689, 3.949, 6.167], [8.823, 0.432, 10.836], [8.579, 9.733, 13.241], [0.897, 3.33, 12.538], [8.649, 0.477, 9.246], [1.239, 7.625, 10.457], [1.419, 4.201, 11.314], [6.398, 7.084, 9.151], [5.81, 9.402, 10.27], [5.035, 6.498, 11.404], [8.475, 6.87, 16.022], [0.329, 4.504, 10.155], [8.395, 9.443, 8.697], [8.994, 4.047, 13.33], [9.651, 1.548, 13.026], [3.985, 4.706, 6.52], [7.016, 1.282, 12.625], [0.669, 7.047, 11.843], [5.349, 4.508, 5.594], [6.988, 3.467, 7.428], [7.378, 5.26, 11.023], [0.413, 10.308, 14.812], [10.188, 5.199, 8.833], [9.614, 4.097, 7.794], [3.043, 9.662, 14.675], [8.946, 6.193, 9.117], [3.477, 3.138, 6.758], [3.738, 9.273, 12.027], [4.702, 2.614, 8.84], [10.153, 2.995, 13.582], [8.508, 0.643, 12.406], [4.175, 2.849, 10.401], [4.295, 1.884, 7.456], [5.907, 5.175, 11.76], [2.595, 9.152, 6.41], [4.532, 5.652, 7.77], [8.241, 4.316, 5.462], [0.747, 9.041, 8.329], [2.728, 3.639, 10.569], [2.946, 0.175, 11.592], [8.023, 7.901, 10.966], [2.1, 0.693, 12.871], [8.18, 1.117, 6.424], [0.695, 7.567, 6.051], [9.844, 1.242, 8.433], [0.072, 10.287, 6.23], [0.232, 5.026, 5.581], [1.852, 10.23, 10.465], [2.716, 5.594, 5.995], [6.854, 4.629, 6.276], [5.634, 1.477, 6.643], [7.288, 1.22, 8.834], [1.882, 8.503, 16.548], [9.772, 1.103, 6.782], [6.333, 1.611, 14.052], [5.046, 8.304, 7.223], [3.22, 8.6, 8.952], [9.473, 6.829, 17.337], [8.474, 6.366, 10.704], [6.85, 6.189, 6.786], [1.746, 8.878, 9.583], [0.929, 5.877, 8.009], [10.278, 2.436, 5.983], [1.924, 0.269, 14.425], [7.044, 1.832, 7.338], [1.636, 1.0, 18.13], [3.155, 3.379, 21.211], [6.789, 1.61, 16.887], [1.906, 6.871, 22.798], [6.009, 5.125, 23.222], [4.215, 10.102, 17.476], [0.565, 8.343, 17.912], [0.76, 5.122, 23.224], [1.907, 3.373, 22.798], [6.884, 2.399, 18.812], [8.404, 3.372, 21.212], [5.091, 2.876, 16.962], [3.907, 1.362, 11.046], [9.818, 8.621, 21.694], [7.156, 3.374, 22.798], [4.5, 8.743, 19.644], [0.208, 1.514, 16.818], [0.762, 8.622, 23.218], [4.569, 8.625, 21.693], [5.683, 10.375, 21.408], [4.354, 5.228, 19.49], [0.975, 4.93, 16.949], [5.874, 8.494, 13.025], [0.761, 1.624, 23.221], [8.403, 6.876, 21.211], [7.14, 4.92, 18.805], [7.143, 7.72, 16.348], [3.073, 10.578, 19.067], [3.202, 5.127, 23.17], [8.176, 6.59, 19.163], [0.432, 6.87, 21.408], [1.564, 6.352, 18.221], [2.635, 4.017, 16.821], [9.602, 5.136, 19.599], [8.504, 10.143, 19.027], [7.099, 8.277, 19.04], [0.434, 3.374, 21.407], [3.153, 10.373, 21.21], [3.406, 7.078, 13.902], [9.819, 5.121, 21.695], [8.667, 1.933, 17.086], [1.993, 8.758, 19.218], [6.943, 8.878, 14.67], [7.015, 2.82, 14.918], [8.453, 1.627, 23.169], [1.905, 10.372, 22.795], [3.611, 2.903, 15.468], [5.081, 8.727, 15.307], [9.618, 8.5, 19.558], [9.819, 1.624, 21.694], [6.011, 1.623, 23.223], [7.155, 6.874, 22.797], [5.191, 3.456, 18.926], [3.203, 8.624, 23.168], [3.312, 7.002, 19.072], [3.203, 1.625, 23.163], [2.215, 1.463, 15.499], [8.45, 5.125, 23.166], [4.569, 5.125, 21.694], [9.41, 1.483, 19.583], [8.454, 8.624, 23.17], [8.403, 10.375, 21.212], [8.752, 3.334, 18.996], [5.682, 3.374, 21.409], [3.154, 6.874, 21.211], [6.012, 8.626, 23.22], [4.328, 1.718, 19.535], [0.43, 10.372, 21.408], [6.809, 10.342, 17.84], [4.571, 1.624, 21.692], [7.157, 10.374, 22.799], [5.682, 6.876, 21.406], [9.031, 7.888, 14.852], [9.758, 6.308, 11.696], [6.254, 5.012, 13.327], [1.081, 5.729, 15.086], [9.884, 10.059, 17.497], [0.678, 8.145, 12.983], [4.158, 8.629, 13.763], [7.59, 4.403, 14.255], [0.004, 3.388, 17.781], [2.425, 5.72, 13.997], [8.172, 5.384, 15.573], [5.165, 8.243, 11.416], [0.097, 2.826, 15.128], [3.285, 4.23, 14.055], [4.396, 7.574, 17.49], [3.601, 8.836, 16.34], [6.788, 0.373, 15.091], [10.057, 9.011, 13.976], [4.756, 1.772, 14.162], [5.612, 8.887, 18.191], [7.173, 8.603, 9.611]]}, "run_times": ["melt and quench of 2 cells with the learned potential PET-MAD, 64 runs (165 atoms): 2,256 to 6,742 s each on 4 vCPUs (AMD EPYC, Intel Xeon).", "r²SCAN relaxation, 128 runs (165 atoms): 96 to 715 s each on 16 vCPUs (AMD EPYC, Intel Xeon).", "HSE06 single point, 4 runs (165 atoms): 383 to 537 s each on 16 vCPUs (AMD EPYC)."]}